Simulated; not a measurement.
{"formula": "CaCoF5", "space_group": "C2/m", "property": "band gap", "method": {"name": "HSE06, without phonons or spin–orbit coupling", "program": "dft", "known_error": "In our tests on 44 magnetic insulators of 3d metals, HSE06 missed the measured gap, mostly an edge of absorption, by 0.7 eV on average, and was usually too wide."}, "notes": ["Whether the gap is direct is judged in the zone of the magnetic cell, which is twice as large as the crystal's primitive cell and folds its bands.", "Excitations within a partly filled d shell can absorb light far below this gap.", "The remaining notes are on the crystal's structure and ground state.", "r²SCAN+U can choose the wrong magnetic order, or give one to a crystal that really has none."], "structure": {"cell": {"a": 10.335, "b": 3.854, "c": 6.507, "beta": 128.34}, "sites": [["Ca", "2a", 0, 0, 0], ["Co", "2d", 0, 0.5, 0.5], ["F", "2c", 0, 0, 0.5], ["F", "4i", 0.2735, 0, 0.2902], ["F", "4i", 0.4889, 0, 0.1891]], "relaxed_in": "r²SCAN+U (U = 2.3 eV on Co)", "starting_structure": "a calculated one from the Open Quantum Materials Database"}, "values": {"band_gap_eV": 4.52, "gap_type": "indirect", "least_direct_gap_eV": 4.56, "sizes_of_the_largest_moments_within_atomic_spheres_μB": {"Co": 3.17, "F": 0.14}}, "ground_state": {"method": "r²SCAN+U", "program": "dft", "energy_above_hull_meV_per_atom": 23, "band_gap_eV": 2.86, "magnetic_order": "antiferromagnetic"}, "notes_on_the_results": {"notes": ["The remaining notes are on the crystal's structure and ground state.", "The crystal's relaxation began in space group Cm with 7 atoms in the primitive cell, and ended within 0.03 Å of the higher symmetry of space group C2/m.", "The crystal lies 23 meV per atom above another structure of this formula, one from OQMD in space group C2/c."]}, "run_times": {"this_property": ["HSE06 single point with band energies (14 atoms, 45 k-points, bands at 10 k-points, spin-polarised): 37 s on 16 vCPUs (AMD EPYC)."]}}